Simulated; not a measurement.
{"formula": "Ca5(PO4)3Cl", "space_group": "P6_3/m", "property": "spin–orbit splittings at the band edges", "method": {"name": "r²SCAN with spin–orbit coupling", "program": "dft", "known_error": "In our tests on 11 semiconductors with no atom heavier than tellurium, r²SCAN's split-off energies were typically 5% under the measured ones (in Carrier and Wei, arXiv:cond-mat/0403409), while its gaps are usually too narrow, and its spin splittings have had only one test against measurement (Sakano et al., arXiv:1205.3005)."}, "notes": ["The bands, and so the gap, were made self-consistent with spin–orbit coupling, with no atom moved.", "The crystal has an inversion, which with time reversal keeps every level twofold, so no band's spins are split.", "The remaining notes are on the crystal's structure and ground state.", "The gap in r²SCAN is typically 20 to 30% too narrow, by our tests."], "structure": {"cell": {"a": 9.709, "c": 6.674}, "sites": [["Ca", "4f", "1/3", "2/3", 0.0046], ["Ca", "6h", 0.2627, 0.0167, 0.25], ["P", "6h", 0.4121, 0.3792, 0.25], ["O", "6h", 0.1458, 0.6472, 0.25], ["O", "6h", 0.5344, 0.131, 0.25], ["O", "12i", 0.0855, 0.3554, 0.5644], ["Cl", "2b", 0, 0, 0]], "relaxed_in": "r²SCAN", "starting_structure": "a calculated one from the Materials Project"}, "values": {"r²SCAN_gap_without_the_coupling_eV": 6.18, "r²SCAN_gap_with_the_coupling_eV": 6.18, "valence_top_at": "M", "conduction_bottom_at": "Γ", "valence_spin_splitting_meV": 0, "valence_spin_splitting_coefficient_α_eV_Å": 0, "conduction_spin_splitting_meV": 0, "conduction_spin_splitting_coefficient_α_eV_Å": 0}, "ground_state": {"method": "r²SCAN", "program": "dft", "energy_above_hull_meV_per_atom": 0, "magnetic_order": "none"}, "notes_on_the_results": {"notes": ["Without the coupling, neither edge is a threefold level that lies clear of the other bands, so no split-off energy is given."]}, "run_times": {"this_property": ["r²SCAN+SOC single point with band energies (42 atoms, 36 k-points, with a search for the band edges over many further k-points): 39 s on 16 vCPUs (AMD EPYC)."]}}